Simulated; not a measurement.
{"formula": "MoNi3Pt3", "space_group": "P6_3/m", "property": "relaxed structure and formation energy", "method": {"name": "r²SCAN", "program": "dft", "known_error": "On alloys and other crystals with few anions or none in our tests, it missed measured formation enthalpies by 0.05 eV per atom and volumes by 1.5% on average. Its competing phases and elements may have used any of our builds. Put on one zero, their energies agreed within 0.13 meV per atom in nine of ten, but about one magnetic run in fifty ended in another state."}, "notes": ["A learned potential took the relaxation's first steps, and DFT finished it. No distortion of lower symmetry was looked for, except any that an order of spins or orbitals brings, so the crystal may be unstable against one.", "The values with spin–orbit coupling rest on a further run, with no atom moved. All the others leave it out.", "The hull is built from a list of measured and predicted phases of these elements, in the same method. Most of those were relaxed by a learned potential and then loosely by DFT, which in a few left the potential's cell as it was.", "In our tests the cohesive energies of 22 transition metals missed by 0.4 eV per atom on average, and a compound carries its elements' errors in proportion.", "The states at the Fermi level are averaged over about 0.1 eV.", "The formation energy is relative to bcc Mo, ferromagnetic fcc Ni and fcc Pt.", "Our list of phases has no other structure of this formula, so none was compared."], "structure": {"cell": {"a": 7.057, "c": 4.316}, "sites": [["Mo", "2c", "1/3", "2/3", 0.25], ["Ni", "6h", 0.4878, 0.1065, 0.25], ["Pt", "6h", 0.052, 0.7961, 0.25]], "relaxed_in": "r²SCAN", "before_relaxation": {"source": "a calculated one from the Alexandria database", "space_group": "P6_3/m", "cell": {"a": 7.126, "c": 4.36}, "sites": [["Mo", "2c", "1/3", "2/3", 0.25], ["Ni", "6h", 0.4877, 0.1056, 0.25], ["Pt", "6h", 0.0532, 0.7978, 0.25]]}}, "values": {"formation_energy_eV_per_atom": -0.099, "energy_above_hull_meV_per_atom": 118, "cohesive_energy_eV_per_atom": 5.33, "band_gap_eV": 0.0, "states_at_fermi_level_per_eV_per_atom": 0.72, "unenhanced_sommerfeld_coefficient_mJ_per_K2_per_mol_of_atoms": 1.7, "density_g_per_cm3": 15.29, "volume_Å3_per_atom": 13.3, "magnetic_order": "none", "formation_energy_with_spin_orbit_eV_per_atom": -0.096, "band_gap_with_spin_orbit_eV": 0.0, "states_at_fermi_level_with_spin_orbit_per_eV_per_atom": 0.73, "dimensions_of_bonding": 3, "is_polar": false, "nearest_neighbours_Å": {"Ni–Ni": 2.53, "Ni–Pt": 2.56, "Mo–Pt": 2.57}, "neighbours": {"Mo": "3 Pt at 2.57 Å and 9 Ni (6 at 2.61 and 3 at 2.73 Å) [anticuboctahedron]", "Ni": "4 Ni (2 at 2.53 and 2 at 2.68 Å), 5 Pt at 2.56 to 2.74 Å and 3 Mo (2 at 2.61 and 1 at 2.73 Å) [anticuboctahedron]", "Pt": "5 Ni at 2.56 to 2.74 Å, 1 Mo at 2.57 Å and 6 Pt (4 at 2.72 and 2 at 2.86 Å) [anticuboctahedron]"}, "lowest_mixture_of_other_formulas": [{"formula": "Ni3Pt", "space_group": "Pm-3m", "share_of_atoms": 0.571, "formation_energy_eV_per_atom": -0.09, "structure_is_from": "the Materials Project"}, {"formula": "MoPt2", "space_group": "Immm", "share_of_atoms": 0.429, "formation_energy_eV_per_atom": -0.387, "structure_is_from": "the Materials Project"}], "energy_above_that_mixture_meV_per_atom": 118}, "notes_on_the_results": {"notes": ["No lower state came from starting with parallel or opposed spins."]}, "run_times": {"relaxation_and_ground_state": ["The learned potential PET-OMat, first guess at the structure, which DFT may not use (14 atoms): 12 s on 4 vCPUs (Intel Xeon).", "r²SCAN single point, 7 runs (14 atoms): from 13 s (200 k-points, light settings) to 36 s (200 k-points, spin-polarised, light settings) on 4 vCPUs (Intel Xeon), summing to 3.2 min.", "r²SCAN single point, 5 runs: from 12 s (28 atoms, 100 k-points, spin-polarised, light settings) to 40 s (28 atoms, 144 k-points, spin-polarised, light settings) on 16 vCPUs, summing to 2.0 min.", "r²SCAN relaxation (14 atoms, 243 k-points, 5 steps): 10 s on 16 vCPUs (Intel Xeon).", "r²SCAN single point with band energies (14 atoms, 324 k-points, bands at 168 k-points): 30 s on 16 vCPUs (Intel Xeon).", "r²SCAN single point with density of states (14 atoms, 112 k-points, 896-point k-mesh for the density of states): 16 s on 16 vCPUs (Intel Xeon).", "r²SCAN+SOC single point with density of states (14 atoms, 112 k-points, 896-point k-mesh for the density of states): 16 s on 16 vCPUs (AMD EPYC).", "Together these used 65 vCPU-minutes."]}}